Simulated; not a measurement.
{"formula": "ScPt9Al2", "space_group": "P4/mmm", "property": "plasma frequency and Fermi velocity", "method": {"name": "r²SCAN", "program": "The DFT code and BoltzTraP2 26.3.1", "known_error": "In our tests on 28 metals, its plasma frequencies missed the measured ones by 13% in the median and were mostly too high, most of all in the magnets Fe and FeSn, at 1.7 and 2.6 times the measured."}, "notes": ["BoltzTraP2 interpolated the bands from 300 irreducible k-points. The sums over the Fermi surface are at 300 K, without spin–orbit coupling. The plasma frequency is Drude's, unscreened. All electrons are taken to have one mean free path λ, which isn't calculated. Correlations that make electrons heavier are left out."], "values": {"plasma_frequency_eV": 3.95, "rms_fermi_velocity_1e5_m_per_s": 3.78, "resistivity_times_mean_free_path_1e-16_ohm_m2": 12.9, "lowest_plasma_frequency_eV": 3.28, "highest_plasma_frequency_eV": 4.24, "resistivity_times_mean_free_path_along_best_axis_1e-16_ohm_m2": 11.3, "resistivity_times_mean_free_path_along_worst_axis_1e-16_ohm_m2": 17.9}, "structure": {"cell": {"a": 3.924, "c": 11.734}, "sites": [["Sc", "1a", 0, 0, 0], ["Pt", "1c", 0.5, 0.5, 0], ["Pt", "2e", 0, 0.5, 0.5], ["Pt", "2h", 0.5, 0.5, 0.3365], ["Pt", "4i", 0, 0.5, 0.1726], ["Al", "2g", 0, 0, 0.337]], "relaxed_in": "r²SCAN", "starting_structure": "a calculated one from the Alexandria database"}, "ground_state": {"method": "r²SCAN", "program": "dft", "energy_above_hull_meV_per_atom": 9, "magnetic_order": "none"}, "notes_on_the_results": {"notes": ["The plasma frequency is 4.24 eV in the ab plane and 3.28 along c, with a root mean square of 3.95. On their own k-mesh, these sums have 0.63 states per eV and atom at the Fermi level.", "The resistivity times λ is 11.3 × 10⁻¹⁶ Ω m² in the ab plane and 17.9 along c, with a harmonic mean of 12.9."]}, "run_times": {"this_property": ["r²SCAN single point with band energies (12 atoms, 256 k-points, bands at 56 k-points): 21 s on 4 vCPUs (AMD EPYC).", "r²SCAN single point with band energies, 4 runs (12 atoms, 256 k-points): from 11 s (bands at 126 k-points) to 22 s (bands at 320 k-points) on 16 vCPUs (AMD EPYC), summing to 68 s.", "BoltzTraP2, band interpolation and Boltzmann transport, 3 runs (12 atoms, 9 bands): from 5 s (56 irreducible k-points) to 7 s (300 irreducible k-points) on 4 vCPUs (AMD EPYC), summing to 18 s.", "Together these used 21 vCPU-minutes."]}}